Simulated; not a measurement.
{"formula": "Y2NiGa3", "space_group": "Pmm2", "property": "electric field gradients and quadrupole couplings", "method": {"name": "r²SCAN", "program": "our DFT code", "known_error": "In our tests on 74 crystals, 83 quadrupole couplings of various elements lay typically 10% from the measured ones, and within 25% four times in five, though small ones can be far off."}, "notes": ["The gradients are for atoms at rest. Vzz is the tensor's principal value of largest size. A coupling is the size of eQVzz/h, for the isotope's tabulated quadrupole moment Q (Stone, IAEA, INDC(NDS)-0833, 2021). A site's number counts its element's sites in the structure's order.", "The gradient at Ni is less sure than the known error says. In our repeats of gradients over 0.3 × 10²¹ V/m² that passed our other checks, our DFT code's and VASP's sizes differed by over a quarter at 17 of 48 sites of Ni and 12 of 44 of Ir, against 4% of all others."], "caution": "Some of these results are doubtful; see the notes after them.", "values": {"sites": {"Y1": {"Vzz_1e21_V_per_m2": -2.01, "asymmetry": 0.04}, "Y2": {"Vzz_1e21_V_per_m2": 1.95, "asymmetry": 0.84}, "Ni": {"Vzz_1e21_V_per_m2": 7.33, "asymmetry": 0.13, "isotope": "61Ni", "quadrupole_coupling_size_MHz": 28.7, "highest_NQR_line_MHz": 14.4}, "Ga1": {"Vzz_1e21_V_per_m2": 7.7, "asymmetry": 0.64, "Vzz_axis": "along a", "isotope": "69Ga", "quadrupole_coupling_size_MHz": 31.8, "highest_NQR_line_MHz": 17.0}, "Ga2": {"Vzz_1e21_V_per_m2": 9.07, "asymmetry": 0.97, "isotope": "69Ga", "quadrupole_coupling_size_MHz": 37.5, "highest_NQR_line_MHz": 21.5}, "Ga3": {"Vzz_1e21_V_per_m2": 5.79, "asymmetry": 0.23, "Vzz_axis": "along a", "isotope": "69Ga", "quadrupole_coupling_size_MHz": 23.9, "highest_NQR_line_MHz": 12.1}}}, "structure": {"cell": {"a": 3.675, "b": 4.265, "c": 7.45}, "sites": [["Y", "1a", 0, 0, 0], ["Y", "1b", 0, 0.5, 0.4682], ["Ni", "1c", 0.5, 0, 0.3116], ["Ga", "1c", 0.5, 0, 0.6358], ["Ga", "1d", 0.5, 0.5, 0.1568], ["Ga", "1d", 0.5, 0.5, 0.8173]], "relaxed_in": "r²SCAN", "starting_structure": "a calculated one from the Alexandria database"}, "ground_state": {"method": "r²SCAN", "program": "our DFT code", "energy_above_hull_meV_per_atom": 34, "magnetic_order": "none"}, "notes_on_the_results": {"notes": ["By Löwdin's projections, Ga1's p orbital along the axis of Vzz holds 0.76 electrons, and the two across it 0.85 each on average; Ga2's p orbital along the axis of Vzz holds 0.78 electrons, and the two across it 0.91 each on average; Ga3's p orbital along the axis of Vzz holds 0.76 electrons, and the two across it 0.79 each on average. These counts move charge from anions to cations, so they compare only between sites with like neighbours, and to about 0.03 electron. In our tests an imbalance of under 0.2 electron followed the gradient poorly.", "At Y1, Y2 and Ni, a coarser mesh of k-points may change the gradient by up to a quarter, or by 0.04 × 10²¹ V/m² where it is small.", "Where the asymmetry is near 1, Vzz's sign and axis say little.", "The remaining notes are on the crystal's structure and ground state.", "The crystal lies 34 meV per atom above another structure of this formula, one built by analogy with a form of Lu₂CoGa₃, in space group P6_3/mmc."]}, "run_times": {"this_property": ["Our DFT code, r²SCAN single point with electric field gradients (6 atoms, 3,328 k-points): 30 s on 16 vCPUs (AMD EPYC).", "Our DFT code, r²SCAN single point with electric field gradients (6 atoms, 1,584 k-points): 61 s on 4 vCPUs (Intel Xeon).", "Our DFT code, r²SCAN single point (6 atoms, 792 k-points): 51 s on 4 vCPUs (Intel Xeon).", "Together these used 15 vCPU-minutes."]}}